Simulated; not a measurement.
{"formula": "PdS2", "space_group": "Pbca", "property": "point defect", "of": {"defect": "O on S's site"}, "method": {"name": "HSE06 supercell at one k-point, with the atoms held where r²SCAN+rVV10 left them after a search in PBEsol, and corrected for its size", "program": "VASP 6.6.1, with our DFT code for the band gap and the permittivities, and pydefect 0.10.1 for the correction", "known_error": "This sort of defect wasn't checked systematically, but donors' levels deeper than 0.1 eV were 0.3 eV from measured ones on average, and anion vacancies' 0.5 eV; those tests had no host whose gap r²SCAN closes."}, "notes": ["An electron that might trap itself beside it wasn't sought. Only the nearest neighbours are listed, so longer bonds may be left out."], "caution": "Some of these results are doubtful; see the notes after them.", "structure": {"cell": {"a": 5.479, "b": 5.562, "c": 7.511}, "sites": [["Pd", "4a", 0, 0, 0], ["S", "8c", 0.1049, 0.1104, 0.4175]], "relaxed_in": "r²SCAN+rVV10", "starting_structure": "a measured one from the Crystallography Open Database"}, "values": {"host_band_gap_eV": 0.86, "stable_charges": [0], "transition_levels": []}, "ground_state": {"method": "r²SCAN+rVV10", "program": "our DFT code", "energy_above_hull_meV_per_atom": 0, "magnetic_order": "none"}, "notes_on_the_results": {"notes": ["Charges from +2 to −2 were calculated, in a supercell of 48 atoms whose images lie 10.8 Å apart. There, at one mean-value k-point, away from Γ, VASP relaxed 14 defect structures with PBEsol, and then, with r²SCAN+rVV10, the best at each charge that the defect held. A relaxation stops, often at its first step in the second functional, once it is predicted to gain under 4 meV more in the first or 8 meV in the second, and that gain is counted. One that runs out of steps may have up to 50 meV left. The size correction (after Kumagai and Oba) uses a static permittivity of 6.8 to 16.5 by axis. That permittivity may not be converged.", "VASP then ran HSE06 on two of the defect's structures and on the perfect cell, with the atoms held. Those are the states that were stable in r²SCAN or might become so, and the hybrid hasn't tested any other charge. The valence-band top is the perfect cell's highest level, moved by r²SCAN's step from its k-point to the true top, and the gap of 0.9 eV is HSE06's by our DFT code.", "The defect is neutral at every Fermi level, with no level found in the gap. No positive state was found to be stable in the gap. No negative state was found to be stable in the gap (though the crossing (0/−1) lies only 0.14 eV inside the conduction band).", "Counting from the valence-band top, the study from r²SCAN+rVV10's energies, in the same gap, has no level in the gap.", "At a charge of 0, it has 1 S at 1.65 Å and 2 Pd at 2.23 Å, where S had 1 S at 2.09 Å and 2 Pd at 2.33 Å, and lies 0.5 Å off the site.", "At a charge of −1, HSE06 leaves a force of 0.8 eV/Å, net of any in the perfect cell, on an atom of a localised state that misses being stable by 0.14 eV, so that state might gain up to some tenths of an eV by relaxing.", "The remaining notes are on the crystal's structure and ground state.", "Learned potentials relaxed some other structures of this formula and put them higher, and DFT didn't calculate them, so one may still be lower.", "In r²SCAN+rVV10, a gap as narrow as this crystal's is often half the real one, or less."]}, "run_times": {"this_property": ["Our DFT code, r²SCAN single point, 2 runs (12 atoms): 6 s (36 k-points) and 14 s (200 k-points) on 4 vCPUs (Intel Xeon).", "Our DFT code, r²SCAN single point with band energies, 3 runs (12 atoms, 96 k-points): from 10 s (bands at 4 k-points) to 24 s (bands at 117 k-points) on 4 vCPUs (Intel Xeon 6975P-C), summing to 47 s.", "Our DFT code, r²SCAN single point with band energies (12 atoms, 96 k-points, bands at 16 k-points): 3 s on one H100 GPU.", "Our DFT code, HSE06 single point with band energies (12 atoms, 64 k-points, bands at 4 k-points): 50 s on 16 vCPUs (AMD EPYC).", "Our DFT code, HSE06 single point (12 atoms, 64 k-points): 26 s on 16 vCPUs (AMD EPYC).", "Our DFT code, r²SCAN DFPT Γ-point phonons, permittivity and Born charges with their ground state (12 atoms, 96 k-points, further k-points of its own for the field's response): 5 s on one H100 GPU.", "pydefect, finite-size charge corrections, 16 runs: 2 s each on 4 vCPUs, summing to 32 s.", "Its runs, timed or not, include those on the perfect crystal, and the semilocal search for the defect's structures."]}}